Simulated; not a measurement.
{"formula": "RbAg2Br4", "space_group": "P4_2/mmc", "property": "band gap", "method": {"name": "HSE06, without phonons or spin–orbit coupling", "program": "dft", "known_error": "In our tests HSE06 closed several narrow gaps, of up to 0.3 eV, and an optical one of 0.75 eV. A zero can also be false where the real crystal has a lower symmetry."}, "notes": ["The calculation keeps the crystal's symmetry, so it could miss a gap that needs orbitals or charges to order, or atoms to pair."], "caution": "The crystal's structure or ground state is in some doubt; see the notes after the results.", "values": {"band_gap_eV": 0.0}, "structure": {"cell": {"a": 7.546, "c": 8.674}, "sites": [["Rb", "2e", 0, 0, 0.25], ["Ag", "2b", 0.5, 0.5, 0], ["Ag", "2c", 0, 0.5, 0], ["Br", "8q", 0.2481, 0.255, 0]], "relaxed_in": "r²SCAN+rVV10", "starting_structure": "a calculated one from the Alexandria database"}, "ground_state": {"method": "r²SCAN+rVV10", "program": "dft", "energy_above_hull_meV_per_atom": 130, "band_gap_eV": 0.0, "magnetic_order": "none"}, "notes_on_the_results": {"notes": ["The remaining notes are on the crystal's structure and ground state.", "Another structure of this formula, one from Alexandria in space group C2/c, lies 42 meV per atom below the crystal.", "By the formula's charges, there are holes on its Ag or its anions, which r²SCAN+rVV10 may spread too far. So the real crystal may have moments or a gap, as most other salts with such holes do in our calculations."]}, "run_times": {"this_property": ["HSE06 single point with band energies (14 atoms, 32 k-points, bands at 1 k-point): 41 s on 16 vCPUs (Intel Xeon).", "HSE06 single point (14 atoms, 32 k-points): 39 s on 16 vCPUs (Intel Xeon).", "Together these used 21 vCPU-minutes."]}}